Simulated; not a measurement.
{"step": "Ir(cod)* + O* → Ir(cyclo[CCH2CH2CHCHCH2CH2CH])* + OH*", "abbreviations": {"cod": "1,5-cyclooctadiene, C8H12"}, "face": "Ir(211)", "about": "Part of a network of reactions for the thermal atomic layer deposition of Ir on itself. The slab was cut from the crystal at rev-vdW-DF2's lattice (a = 3.859 Å), and is 8.5 Å thick, with its lowest 50% of atoms held. It has (111) terraces three atoms wide, between (100) steps. In rev-vdW-DF2's tests of this slab with Cl, CO and an adatom, a finer k-mesh than the energies' moved an energy of adsorption by up to 0.008 eV (0.4%), a wider cell (where the site was the same) by 0.009 eV (0.5%), and more held layers by 0.02 eV (1.2%), where the percentages are of those energies' mean size.", "method": "Plane-wave PAW DFT in our DFT code. rev-vdW-DF2 made the structures and vibrations, from starts that learned potentials proposed, and r²SCAN+rVV10, optB88-vdW and RPBE are single points on those structures. optB88-vdW is close kin to rev-vdW-DF2, so their agreement shows little, and RPBE has no dispersion, so it binds large fragments too weakly. A star marks what is adsorbed. Each fragment is alone in its cell on a clean face, where a film that grows is crowded and rough. Energies are electronic, with no zero-point energy unless they say so. The slab is Ir120, with its lowest 60 atoms held, in a cell of 1.82 nm² by 27.5 Å, with a dipole correction. Its k-mesh is 2×2 shifted for structures and 2×2 shifted for energies, which are extrapolated from a Gaussian smearing of 0.2 eV. Each energy had a search for lower electronic states. rev-vdW-DF2's also tested for a magnet, and the other methods have spin only where it found one. Wavenumbers are with the slab held still, so by the reduced mass the stretch of a bond to one of its atoms is too low, by up to about half where that atom is much the lighter. Reactants and products are each at their lowest found, and apart, from runs that aren't among those timed here. Atoms count as bonded within 1.22 times the sum of their covalent radii plus 0.1 Å, and hollows of different stacking aren't told apart.", "search": "The learned potential PET-MAD began 18 scans and 40 guesses with the bonds half made, and refined the lowest, which it also tried at 24 other places. Another learned potential climbed from 32 copies of the lowest tops. DFT tried 2 of the lowest paths, and a lower one may exist. Moves between sites and conformers are taken to be faster than the step. One calculator jumped between all these structures, which is the likely cause of any warning on its trajectory's energy.", "known_errors": ["Against 15 barriers of small molecules on Ru, Rh, Ir and NiAl, derived from measurements (three are those of functionals that match molecular beams, one of them RPBE), the mean absolute error was 0.41 eV (46% of the mean size) in rev-vdW-DF2, 0.50 (55%) in r²SCAN+rVV10, 0.35 (39%) in optB88-vdW and 0.16 (18%) in RPBE. On average rev-vdW-DF2 put the 7 from the gas 0.56 eV (77%) too low, the 5 splittings on the surface 0.29 eV (31%) too low and the 3 recombinations 0.28 eV (22%) too high. In rev-vdW-DF2, 29 differences between them of over 0.2 eV (0.87 on average) were 58% off, and 86% had the right sign. So rev-vdW-DF2 missed our pass mark (0.2 eV and 25%, with differences under 50% off and 85% right in sign). RPBE met it. Trends between faces are barely tested. No measured case had a halogen, a precursor or a large ligand, or was on Mo or a silicide.", "In all 26 whole reactions that were checked against tabulated enthalpies (of metal halides, carbonyls and RuO₄), all four methods put the way from the gaseous precursor to the film too far uphill, by a mean 1.6 to 1.9 eV a molecule (47% to 57% of the mean size). Their spread doesn't show this error, and how it's shared among the steps is unknown.", "A random 162 steps were searched again on PET-MAD alone, about three times as hard and from another seed. In rev-vdW-DF2 its top was over 0.1 eV lower (about 14% of a typical barrier) in 24, and that much higher in 11. Only 10 of the lower ones were converged saddles that lead to the products, and those were at most 0.5 eV lower.", "As a test of the program alone, VASP made r²SCAN+rVV10 single points on the same structures for 1099 steps of smaller fragments without spin. Its barriers differed from our DFT code's by a mean 0.004 eV (0.6% of their mean size), and by at most 0.03."], "outcome": "The top is a saddle that was converged on DFT's forces, with a negative curvature along its mode. DFT relaxations from its two sides gave the structures before and after it. Those could stop at 0.05 eV/Å, so either may be a shelf and no true minimum.", "top_above_the_reactants_eV": {"rev-vdW-DF2": 1.13, "r²SCAN+rVV10": 1.23, "optB88-vdW": 1.21, "RPBE": 1.16, "range": "0.10 eV, 8% of their mean size (0.10 eV without RPBE)"}, "reaction_energy_eV": {"rev-vdW-DF2": -0.34, "r²SCAN+rVV10": -0.44, "optB88-vdW": -0.27, "RPBE": -0.29, "range": "0.17 eV, 51% of their mean size (0.17 eV without RPBE)", "signs": "agree"}, "rates": {"about": "By transition-state theory, at kT/h over the highest in free energy of the top and the two sides, with no tunnelling, diffusion or count of equivalent paths. Where two fragments meet, a constant is per site, and is to be multiplied by both coverages. The adsorbate's atoms vibrate harmonically on a rigid slab, with imaginary modes and those under 50 cm⁻¹ raised to that, which understates the entropy of what is loosely bound.", "°C": [200, 300, 400], "forward": {"rev-vdW-DF2_zero_point_change_to_the_top_eV": -0.15, "rev-vdW-DF2_prefactor_over_the_top_at_300_°C_per_s": "3.7e+12", "log10_rate_constant_per_s": {"rev-vdW-DF2": [2.0, 3.9, 5.3], "r²SCAN+rVV10": [1.0, 3.1, 4.5], "optB88-vdW": [1.2, 3.3, 4.7], "RPBE": [1.7, 3.6, 5.0], "range": [1.0, 0.8, 0.8], "range_without_RPBE": [1.0, 0.8, 0.8]}}, "backward": {"rev-vdW-DF2_zero_point_change_to_the_top_eV": -0.15, "rev-vdW-DF2_prefactor_over_the_top_at_300_°C_per_s": "8.2e+12", "log10_rate_constant_per_s": {"rev-vdW-DF2": [-1.2, 1.3, 3.0], "r²SCAN+rVV10": [-3.3, -0.4, 1.6], "optB88-vdW": [-1.2, 1.3, 3.0], "RPBE": [-1.0, 1.5, 3.2], "range": [2.3, 1.9, 1.6], "range_without_RPBE": [2.1, 1.7, 1.4]}}}, "in_rev-vdW-DF2": {"apart": {"Ir(cod)*": "Ir to 5 Ir", "O*": "O to 2 Ir", "Ir(cyclo[CCH2CH2CHCHCH2CH2CH])*": "Ir to 5 Ir; C to 1 Ir", "OH*": "O to 2 Ir"}, "along_the_path": {"before": {"eV_against_the_top_on_the_structures_mesh": -0.46, "parting_C12–H13_Å": 1.12, "forming_H13–O22_Å": 2.3, "bonded": "Ir to 5 Ir; O to 1 Ir"}, "top": {"eV_against_the_top_on_the_structures_mesh": 0.0, "parting_C12–H13_Å": 1.3, "forming_H13–O22_Å": 1.37, "bonded": "Ir to 5 Ir; C to 1 Ir; O to 1 Ir"}, "after": {"eV_against_the_top_on_the_structures_mesh": -1.01, "parting_C12–H13_Å": 2.41, "forming_H13–O22_Å": 0.98, "bonded": "Ir to 5 Ir; C to 1 Ir; O to 1 Ir"}}, "at_the_top": {"bonds_to_the_slab_Å": {"Ir1–Ir(s)": [2.59, 2.66, 2.71, 2.73, 2.74], "C12–Ir(s)": [2.23], "O22–Ir(s)": [1.81]}, "own_bonds_Å": {"Ir1–C2": 2.17, "Ir1–C4": 2.2, "C2–C4": 1.43, "C4–C6": 1.52, "C6–C9": 1.55, "Ir1–C12": 2.19, "C9–C12": 1.52, "C12–H13": 1.3, "Ir1–C14": 2.15, "C12–C14": 1.46, "C14–C16": 1.52, "C2–C19": 1.51, "C16–C19": 1.54}, "bader_charge_e": -0.34, "bader_charges_e": {"Ir1": 0.27, "C2": -0.08, "C4": -0.09, "C6": 0.05, "C9": 0.05, "C12": -0.33, "C14": -0.08, "C16": 0.05, "C19": 0.05, "O22": -0.76}, "work_function_eV": {"clean": 5.53, "with_it": 4.92}, "d_band_centre_of_the_bonded_atoms_when_clean_eV": -2.08, "largest_move_of_a_slab_atom_Å": 0.11, "wavenumbers_cm-1": "1279i 57 75 88 99 114 139 146 166 189 232 257 282 319 356 372 462 498 503 556 664 676 738 782 791 818 829 851 864 884 956 968 975 989 1036 1053 1079 1124 1146 1161 1180 1209 1215 1237 1274 1280 1304 1316 1342 1345 1409 1423 1430 1434 1458 2906 2916 2946 2950 2958 2971 2982 2988 2995 2998 3006", "structure_Å": "Ir1 0.00 0.00 0.85; C2 1.20 -0.77 2.49; H3 1.97 -1.43 2.08; C4 -0.11 -1.33 2.61; H5 -0.21 -2.37 2.27; C6 -1.13 -0.88 3.65; H7 -0.59 -0.60 4.57; H8 -1.76 -1.75 3.91; C9 -2.04 0.28 3.19; H10 -2.30 0.94 4.04; H11 -3.00 -0.13 2.83; C12 -1.43 1.12 2.07; H13 -2.10 2.23 1.89; C14 -0.09 1.68 2.19; H15 0.09 2.59 1.61; C16 0.74 1.54 3.46; H17 1.30 2.48 3.61; H18 0.08 1.43 4.33; C19 1.73 0.36 3.34; H20 2.01 -0.02 4.34; H21 2.66 0.72 2.87; O22 -2.54 3.53 1.85; Ir(s) -0.18 1.42 -1.38; Ir(s) 0.39 -1.31 -1.35; Ir(s) 2.24 0.51 -0.65; Ir(s) -2.44 0.90 0.09; Ir(s) -1.90 -1.76 0.01; Ir(s) -3.03 3.63 0.11"}}, "notes": ["Whatever has over nine atoms other than H is in a wider cell than the rest. Each energy is taken against its own cell's clean slab."], "run_times": ["a search for a fragment's poses with the learned potential PET-MAD (141 atoms): 1,386 s on 16 vCPUs (Intel Xeon).", "a search for a step's saddles with the learned potential PET-MAD (142 atoms): 3,281 s on 16 vCPUs (AMD EPYC).", "rev-vdW-DF2 search for a saddle and its ends in our DFT code, with the learned potential PET-MAD choosing the steps (142 atoms): 2,039 s on 16 vCPUs (AMD EPYC).", "rev-vdW-DF2 relaxation of a slab in our DFT code (120 atoms): 117 s on 16 vCPUs (AMD EPYC).", "rev-vdW-DF2 single point on a slab in our DFT code, with a search for lower electronic states, 3 runs (120 to 142 atoms): 104 to 743 s each on 16 vCPUs (AMD EPYC, Intel Xeon).", "r²SCAN+rVV10 single point on a slab in our DFT code, with a search for lower electronic states, 2 runs (120 to 142 atoms): 311 to 647 s each on 16 vCPUs (AMD EPYC, Intel Xeon).", "optB88-vdW single point on a slab in our DFT code, with a search for lower electronic states, 2 runs (120 to 142 atoms): 120 to 140 s each on 16 vCPUs (AMD EPYC, Intel Xeon).", "RPBE single point on a slab in our DFT code, with a search for lower electronic states, 2 runs (120 to 142 atoms): 76 to 77 s each on 16 vCPUs (AMD EPYC).", "searches for saddles and their ends with a learned potential, and not DFT (142 atoms): 25 s on one shared H100.", "rev-vdW-DF2 force constants of an adsorbate by finite differences in our DFT code, 4 runs (142 atoms): 1,287 to 4,435 s each on 16 vCPUs (AMD EPYC, Intel Xeon)."]}